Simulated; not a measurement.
{"formula": "Ba4PoSeI2", "space_group": "P2/m", "property": "relaxed structure and formation energy", "method": {"name": "r²SCAN+rVV10", "program": "our DFT code", "known_error": "On compounds with a large volume per atom in our tests, it missed measured formation enthalpies by 0.06 eV per atom and volumes by 1.7% on average."}, "notes": ["A learned potential took the relaxation's first steps, and DFT finished it. No distortion of lower symmetry was looked for, except any that an order of spins or orbitals brings, so the crystal may be unstable against one.", "The values with spin–orbit coupling rest on a further run, with no atom moved. All the others leave it out. In our tests on six compounds, our DFT code and VASP differed by 0.01 eV per atom on average in the coupling's effect on the formation energy.", "The hull is built from a list of measured and predicted phases of these elements, in the same method. Most of those were relaxed by a learned potential and then loosely by DFT, which in a few left the potential's cell as it was.", "Without spin–orbit coupling, which lowers free atoms of Tl, Pb, Bi and Po, the cohesive energy is too high.", "The density takes Po's mass number as 209.", "The states at the Fermi level are averaged over about 0.1 eV.", "A label such as Ba1 counts that element's sites, in the structure's order.", "Our list of phases has no other structure of this formula, so none was compared.", "Nearly all the compounds of Po from which the hull is built are copies of like elements' compounds, so a missing competing phase is likelier than usual.", "Polonium has no stable isotope, so this crystal is radioactive."], "structure": {"cell": {"a": 8.484, "b": 4.862, "c": 8.457, "beta": 109.26}, "sites": [["Ba", "2m", 0.274, 0, 0.7771], ["Ba", "2n", 0.2607, 0.5, 0.2336], ["Po", "1a", 0, 0, 0], ["Se", "1e", 0.5, 0.5, 0], ["I", "1f", 0, 0.5, 0.5], ["I", "1g", 0.5, 0, 0.5]], "relaxed_in": "r²SCAN+rVV10", "before_relaxation": {"source": "a guess, made by putting other elements into another crystal's structure, with its cell estimated from like compounds, by learned potentials and a fit to DFT's volumes", "space_group": "P2/m", "cell": {"a": 8.432, "b": 4.842, "c": 8.828, "beta": 108.49}, "sites": [["Ba", "2m", 0.2792, 0, 0.7822], ["Ba", "2n", 0.2632, 0.5, 0.2292], ["Po", "1a", 0, 0, 0], ["Se", "1e", 0.5, 0.5, 0], ["I", "1f", 0, 0.5, 0.5], ["I", "1g", 0.5, 0, 0.5]]}}, "values": {"formation_energy_eV_per_atom": -1.865, "energy_above_hull_meV_per_atom": 12, "cohesive_energy_eV_per_atom": 3.98, "band_gap_eV": 0.0, "states_at_fermi_level_per_eV_per_atom": 0.48, "unenhanced_sommerfeld_coefficient_mJ_per_K2_per_mol_of_atoms": 1.13, "density_g_per_cm3": 5.5, "volume_Å3_per_atom": 41.16, "magnetic_order": "none", "formation_energy_with_spin_orbit_eV_per_atom": -1.833, "band_gap_with_spin_orbit_eV": 0.0, "states_at_fermi_level_with_spin_orbit_per_eV_per_atom": 0.48, "dimensions_of_bonding": 3, "is_polar": false, "nearest_neighbours_Å": {"Ba–Se": 3.27, "Ba–Po": 3.44, "Ba–I": 3.48}, "neighbours": {"Ba1": "2 Se at 3.28 Å, 1 Po at 3.44 Å and 3 I (1 at 3.48 and 2 at 3.63 Å)", "Ba2": "1 Se at 3.27 Å, 2 Po at 3.44 Å and 3 I (2 at 3.48 and 1 at 3.64 Å) [BaSeI₃, with angles of 87, 89, 93 and 179°]", "Po": "6 Ba at 3.44 Å [octahedron, angles 84 to 96°]", "Se": "6 Ba (2 at 3.27 and 4 at 3.28 Å)", "I1": "6 Ba (4 at 3.63 and 2 at 3.64 Å)", "I2": "6 Ba at 3.48 Å"}, "lowest_mixture_of_other_formulas": [{"formula": "Ba2SeI", "space_group": "R-3m", "share_of_atoms": 0.5, "formation_energy_eV_per_atom": -2.019, "structure_is_from": "Alexandria"}, {"formula": "Ba3Po2I", "space_group": "Immm", "share_of_atoms": 0.375, "formation_energy_eV_per_atom": -1.789, "structure_is_by_analogy": true}, {"formula": "BaI2", "space_group": "Pnma", "share_of_atoms": 0.094, "formation_energy_eV_per_atom": -2.096, "structure_is_from": "the Materials Project"}, {"formula": "Ba", "share_of_atoms": 0.031}], "energy_above_that_mixture_meV_per_atom": 12}, "notes_on_the_results": {"notes": ["Through its 2 Se and 3 I, Ba1 shares edges with 8 Ba, and corners with 9 Ba (Ba–Se/I–Ba 89 to 180°). Through its 1 Se and 3 I, Ba2 shares edges with 5 Ba, and corners with 10 Ba (Ba–Se/I–Ba 89 to 180°). That count leaves out Po.", "The formation energy is relative to bcc Ba, simple cubic Po, trigonal Se and solid I₂.", "The relaxed crystal is itself among the listed phases, one built by analogy with a form of Ba₄TeSeI₂.", "No moments survive from a start with parallel spins."]}, "run_times": {"relaxation_and_ground_state": ["The learned potential PET-MAD, first guess at the structure, which DFT may not use (8 atoms): 11 s on 4 vCPUs (AMD EPYC).", "Our DFT code, r²SCAN+rVV10 single point, 2 runs (8 atoms): 42 s (120 k-points, light settings) and 2.0 min (32 k-points, spin-polarised) on 4 vCPUs (Intel Xeon).", "Our DFT code, r²SCAN+rVV10 single point (8 atoms, 120 k-points, spin-polarised, light settings): 32 s on 16 vCPUs (Intel Xeon).", "Our DFT code, r²SCAN+rVV10 relaxation, 2 runs (8 atoms): 53 s (250 k-points, 7 steps) and 62 s (120 k-points, 13 steps) on 16 vCPUs (AMD EPYC).", "Our DFT code, r²SCAN+rVV10 single point with band energies (8 atoms, 128 k-points, bands at 216 k-points): 58 s on 16 vCPUs (Intel Xeon).", "Our DFT code, r²SCAN+rVV10 single point with density of states (8 atoms, 54 k-points, 432-point k-mesh for the density of states): 24 s on 16 vCPUs (Intel Xeon).", "Our DFT code, r²SCAN+rVV10+SOC single point with density of states (8 atoms, 54 k-points, 432-point k-mesh for the density of states): 88 s on 16 vCPUs (AMD EPYC).", "Together these used 96 vCPU-minutes."]}}